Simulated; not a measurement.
{"series": "The ions of IrClₙBr2, in the gas", "what_changes": "the number of Cl ligands, n", "about": "These values are gathered from the members' own records, and the series may have further members that aren't given here. A pair of members is compared in the methods that have both. The methods disagree on it if two put it in opposite orders, each by more than any stated margin, and it's otherwise too close to tell if one is within that margin. Signs are counted likewise. A percentage is null where the mean size is within the margin. Agreement between methods doesn't show that they're right.", "quantities": [{"quantity": "the vertical ionisation energy, in eV", "methods_and_checks": ["Single points in PySCF, in a triple-zeta basis with diffuse functions (quadruple zeta for CCSD(T)), on ωB97X-D3(BJ) structures, with a shared spin–orbit shift and, unless the value is vertical, zero-point energy. A member may never have been made. The check that follows covers only the members that are marked as within it. On 24 measured vertical ionisation energies of transition metals' compounds (d⁰ and d¹⁰ halides and oxides, metallocenes and two carbonyls), ωB97M-V is off by a mean of 0.22 eV (2.3%), which passes the limit of 5% that was set beforehand, as do its trends."], "members": [{"member": "IrBr2", "ωB97M-V": 9.79, "PBE0-D3(BJ)": 9.44, "r²SCAN-D4": 9.38, "B2GP-PLYP-D3(BJ)": 9.51, "CCSD(T)": 9.65}, {"member": "IrClBr2", "ωB97M-V": 9.52, "PBE0-D3(BJ)": 9.25, "r²SCAN-D4": 9.02, "B2GP-PLYP-D3(BJ)": 9.16, "CCSD(T)": 9.35}, {"member": "IrCl2Br2", "note": "The methods disagree on the spin of IrCl2Br2: the quartet is lower in PBE0-D3(BJ) and r²SCAN-D4, by up to 0.22 eV. The relaxed IrCl2Br2 is taken as the doublet in every method. In ωB97M-V, IrCl2Br2⁺ at the neutral's structure is a mixture of spins (⟨S²⟩ is 0.60, against 0.00 for a pure singlet), and no energy is corrected for that.", "ωB97M-V": 9.48, "PBE0-D3(BJ)": 9.17, "r²SCAN-D4": 8.9, "B2GP-PLYP-D3(BJ)": 9.0, "CCSD(T)": 9.28}], "agreement": {"margin": 0.05, "all methods": {"on_each_member's_sign": {"agree": 3, "disagree": 0}, "on_each_pair's_order": {"agree": 2, "disagree": 0, "too_close_to_tell": 1}}, "PBE0-D3(BJ) against ωB97M-V": {"on_each_member's_sign": {"agree": 3, "disagree": 0}, "on_each_pair's_order": {"agree": 2, "disagree": 0, "too_close_to_tell": 1}, "mean_difference": -0.31, "mean_absolute_difference_as_percent_of_the_mean_size": 3.2, "mean_absolute_difference_in_changes_between_members_as_percent_of_their_mean_size": 25.8}, "r²SCAN-D4 against ωB97M-V": {"on_each_member's_sign": {"agree": 3, "disagree": 0}, "on_each_pair's_order": {"agree": 2, "disagree": 0, "too_close_to_tell": 1}, "mean_difference": -0.497, "mean_absolute_difference_as_percent_of_the_mean_size": 5.2, "mean_absolute_difference_in_changes_between_members_as_percent_of_their_mean_size": 54.8}, "B2GP-PLYP-D3(BJ) against ωB97M-V": {"on_each_member's_sign": {"agree": 3, "disagree": 0}, "on_each_pair's_order": {"agree": 2, "disagree": 0, "too_close_to_tell": 1}, "mean_difference": -0.373, "mean_absolute_difference_as_percent_of_the_mean_size": 3.9, "mean_absolute_difference_in_changes_between_members_as_percent_of_their_mean_size": 64.5}, "CCSD(T) against ωB97M-V": {"on_each_member's_sign": {"agree": 3, "disagree": 0}, "on_each_pair's_order": {"agree": 2, "disagree": 0, "too_close_to_tell": 1}, "mean_difference": -0.17, "mean_absolute_difference_as_percent_of_the_mean_size": 1.8, "mean_absolute_difference_in_changes_between_members_as_percent_of_their_mean_size": 19.4}}}, {"quantity": "the adiabatic ionisation energy, in eV", "methods_and_checks": ["Single points in PySCF, in a triple-zeta basis with diffuse functions (quadruple zeta for CCSD(T)), on ωB97X-D3(BJ) structures, with a shared spin–orbit shift and, unless the value is vertical, zero-point energy. A member may never have been made. Each ion has the lowest form that any start reached. Other isomers weren't searched for, and may lie lower. The check that follows covers only the members that are marked as within it. On 23 measured adiabatic ionisation energies of transition metals' compounds (small oxides, carbonyls, Cp compounds and three monofluorides), ωB97M-V is off by a mean of 0.22 eV (2.9%), which passes the limit of 5% that was set beforehand, as do its trends."], "members": [{"member": "IrBr2", "note": "The triplet of IrBr2⁺ lies too close to its quintet to be sure of its spin.", "ωB97M-V": 9.76, "PBE0-D3(BJ)": 9.44, "r²SCAN-D4": 9.38, "B2GP-PLYP-D3(BJ)": 9.51, "CCSD(T)": 9.66}, {"member": "IrClBr2", "note": "The methods disagree on the spin of IrClBr2⁺: the doublet is lower in B2GP-PLYP-D3(BJ), by up to 0.04 eV. The relaxed IrClBr2⁺ is taken as the quartet in every method.", "ωB97M-V": 9.43, "PBE0-D3(BJ)": 9.16, "r²SCAN-D4": 8.96, "B2GP-PLYP-D3(BJ)": 9.08, "CCSD(T)": 9.3}, {"member": "IrCl2Br2", "note": "The methods disagree on the spin of IrCl2Br2: the quartet is lower in PBE0-D3(BJ) and r²SCAN-D4, by up to 0.22 eV. The relaxed IrCl2Br2 is taken as the doublet in every method.", "ωB97M-V": 9.17, "PBE0-D3(BJ)": 8.9, "r²SCAN-D4": 8.67, "B2GP-PLYP-D3(BJ)": 8.78, "CCSD(T)": 9.0}], "agreement": {"margin": 0.05, "all methods": {"on_each_member's_sign": {"agree": 3, "disagree": 0}, "on_each_pair's_order": {"agree": 3, "disagree": 0}}, "PBE0-D3(BJ) against ωB97M-V": {"on_each_member's_sign": {"agree": 3, "disagree": 0}, "on_each_pair's_order": {"agree": 3, "disagree": 0}, "mean_difference": -0.287, "mean_absolute_difference_as_percent_of_the_mean_size": 3.0, "mean_absolute_difference_in_changes_between_members_as_percent_of_their_mean_size": 8.5}, "r²SCAN-D4 against ωB97M-V": {"on_each_member's_sign": {"agree": 3, "disagree": 0}, "on_each_pair's_order": {"agree": 3, "disagree": 0}, "mean_difference": -0.45, "mean_absolute_difference_as_percent_of_the_mean_size": 4.8, "mean_absolute_difference_in_changes_between_members_as_percent_of_their_mean_size": 20.3}, "B2GP-PLYP-D3(BJ) against ωB97M-V": {"on_each_member's_sign": {"agree": 3, "disagree": 0}, "on_each_pair's_order": {"agree": 3, "disagree": 0}, "mean_difference": -0.33, "mean_absolute_difference_as_percent_of_the_mean_size": 3.5, "mean_absolute_difference_in_changes_between_members_as_percent_of_their_mean_size": 23.7}, "CCSD(T) against ωB97M-V": {"on_each_member's_sign": {"agree": 3, "disagree": 0}, "on_each_pair's_order": {"agree": 3, "disagree": 0}, "mean_difference": -0.133, "mean_absolute_difference_as_percent_of_the_mean_size": 1.4, "mean_absolute_difference_in_changes_between_members_as_percent_of_their_mean_size": 11.9}}}, {"quantity": "the adiabatic electron affinity, in eV", "methods_and_checks": ["Single points in PySCF, in a triple-zeta basis with diffuse functions (quadruple zeta for CCSD(T)), on ωB97X-D3(BJ) structures, with a shared spin–orbit shift and, unless the value is vertical, zero-point energy. A member may never have been made. Each ion has the lowest form that any start reached. Other isomers weren't searched for, and may lie lower. The check that follows covers only the members that are marked as within it. On 36 measured adiabatic electron affinities of transition metals' compounds (mostly oxides and carbonyls, with only two halides), ωB97M-V is off by a mean of 0.20 eV (9.8%), which passes the limit of 12% that was set beforehand, as do its trends."], "members": [{"member": "IrBr2", "ωB97M-V": 3.18, "PBE0-D3(BJ)": 3.03, "r²SCAN-D4": 2.96, "B2GP-PLYP-D3(BJ)": 3.16, "CCSD(T)": 3.17}, {"member": "IrClBr2", "note": "The quartet of IrClBr2⁻ lies too close to its doublet to be sure of its spin.", "ωB97M-V": 3.55, "PBE0-D3(BJ)": 3.26, "r²SCAN-D4": 3.08, "B2GP-PLYP-D3(BJ)": 3.32, "CCSD(T)": 3.44}, {"member": "IrCl2Br2", "note": "The methods disagree on the spin of IrCl2Br2: the quartet is lower in PBE0-D3(BJ) and r²SCAN-D4, by up to 0.22 eV. The relaxed IrCl2Br2 is taken as the doublet in every method. In r²SCAN-D4 the adiabatic affinity is above the vertical detachment energy, by up to 0.18 eV in electronic energy, which a method's own lowest structures and states couldn't give. These are single points on ωB97X-D3(BJ)'s, so at least one of the two values is poor there.", "ωB97M-V": 4.68, "PBE0-D3(BJ)": 4.4, "r²SCAN-D4": 4.28, "B2GP-PLYP-D3(BJ)": 4.3, "CCSD(T)": 4.56}], "agreement": {"margin": 0.05, "all methods": {"on_each_member's_sign": {"agree": 3, "disagree": 0}, "on_each_pair's_order": {"agree": 3, "disagree": 0}}, "PBE0-D3(BJ) against ωB97M-V": {"on_each_member's_sign": {"agree": 3, "disagree": 0}, "on_each_pair's_order": {"agree": 3, "disagree": 0}, "mean_difference": -0.24, "mean_absolute_difference_as_percent_of_the_mean_size": 6.3, "mean_absolute_difference_in_changes_between_members_as_percent_of_their_mean_size": 9.3}, "r²SCAN-D4 against ωB97M-V": {"on_each_member's_sign": {"agree": 3, "disagree": 0}, "on_each_pair's_order": {"agree": 3, "disagree": 0}, "mean_difference": -0.363, "mean_absolute_difference_as_percent_of_the_mean_size": 9.6, "mean_absolute_difference_in_changes_between_members_as_percent_of_their_mean_size": 16.7}, "B2GP-PLYP-D3(BJ) against ωB97M-V": {"on_each_member's_sign": {"agree": 3, "disagree": 0}, "on_each_pair's_order": {"agree": 3, "disagree": 0}, "mean_difference": -0.21, "mean_absolute_difference_as_percent_of_the_mean_size": 5.5, "mean_absolute_difference_in_changes_between_members_as_percent_of_their_mean_size": 24.0}, "CCSD(T) against ωB97M-V": {"on_each_member's_sign": {"agree": 3, "disagree": 0}, "on_each_pair's_order": {"agree": 3, "disagree": 0}, "mean_difference": -0.08, "mean_absolute_difference_as_percent_of_the_mean_size": 2.1, "mean_absolute_difference_in_changes_between_members_as_percent_of_their_mean_size": 7.3}}}, {"quantity": "the peak of the total cross section for ionisation by electrons, in Å²", "methods_and_checks": ["The binary-encounter-Bethe (BEB) model, on PySCF's Hartree–Fock orbitals with its threshold moved to DFT's ionisation energy, or on G₀W₀'s levels from ωB97X-D3(BJ). Both have core potentials beyond Ne. On 1 measured peak cross section of a transition metal's compound, BEB on Hartree–Fock's levels is off by 0.30 Å² (2.0%), but that is too few to judge."], "members": [{"member": "IrBr2", "BEB on Hartree–Fock's levels": 12.4, "BEB on G₀W₀'s levels": 14.5}, {"member": "IrClBr2", "BEB on Hartree–Fock's levels": 15.0, "BEB on G₀W₀'s levels": 18.1}, {"member": "IrCl2Br2", "note": "The methods disagree on the spin of IrCl2Br2: the quartet is lower in PBE0-D3(BJ) and r²SCAN-D4, by up to 0.22 eV. The relaxed IrCl2Br2 is taken as the doublet in every method.", "BEB on Hartree–Fock's levels": 17.9, "BEB on G₀W₀'s levels": 21.3}], "agreement": {"BEB on G₀W₀'s levels against BEB on Hartree–Fock's levels": {"on_each_member's_sign": {"agree": 3, "disagree": 0}, "on_each_pair's_order": {"agree": 3, "disagree": 0}, "mean_difference": 2.87, "mean_absolute_difference_as_percent_of_the_mean_size": 19.0, "mean_absolute_difference_in_changes_between_members_as_percent_of_their_mean_size": 23.6}}}, {"quantity": "the mean static electronic polarisability, in Å³", "methods_and_checks": ["ωB97M-V without its VV10 term, in PySCF, with all electrons in x2c-TZVPPall and diffuse functions. The polarisability is the electronic part alone, from the dipole in small static fields. The check that follows covers only the members that are marked as within it. On 16 measured polarisabilities (of hydrides, halides, three metallocenes and OsO4), ωB97M-V is off by a mean of 0.31 Å³ (3.6%), which passes the limit of 6% that was set beforehand, as do its trends."], "members": [{"member": "IrBr2", "ωB97M-V": 13.0}, {"member": "IrClBr2", "ωB97M-V": 15.4}, {"member": "IrCl2Br2", "note": "The methods disagree on the spin of IrCl2Br2: the quartet is lower in PBE0-D3(BJ) and r²SCAN-D4, by up to 0.22 eV. The relaxed IrCl2Br2 is taken as the doublet in every method.", "ωB97M-V": 18.1}]}]}